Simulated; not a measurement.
{"formula": "SrAu2In6", "space_group": "P4/mmm", "property": "Mössbauer parameters", "of": {"nucleus": "197Au"}, "method": {"name": "r²SCAN", "program": "dft", "known_error": "Those of linear gold(I) were 11 to 38% too small, and those of square-planar gold(III) up to 1.9 mm/s off, most of all where the measured one is near zero."}, "notes": ["Spin–orbit coupling is left out, which can move the gradients at and beside Au and In. In our tests it moved some heavy elements' by next to nothing, and Bi's in Bi₂Se₃ by over half.", "The line was fitted to shifts from −1.47 to +2.45 mm/s, so one outside that range may be further off."], "values": {"sites": {"Au": {"isomer_shift_mm_per_s": null, "quadrupole_splitting_mm_per_s": -2.15, "Vzz_1e21_V_per_m2": -20.3, "asymmetry": 0, "Vzz_axis": "along c (towards a neighbouring Au)"}}}, "structure": {"cell": {"a": 4.487, "c": 11.335}, "sites": [["Sr", "1a", 0, 0, 0], ["Au", "2h", 0.5, 0.5, 0.1193], ["In", "1b", 0, 0, 0.5], ["In", "1d", 0.5, 0.5, 0.5], ["In", "4i", 0, 0.5, 0.2763]], "relaxed_in": "r²SCAN", "starting_structure": "a calculated one from the Alexandria database"}, "ground_state": {"method": "r²SCAN", "program": "dft", "energy_above_hull_meV_per_atom": 102, "magnetic_order": "none"}, "notes_on_the_results": {"notes": ["The parameters are for atoms at rest. Velocities are for the γ ray of 77.3 keV. The splitting has the sign of eQVzz, for the ground level's tabulated quadrupole moment Q of +547 mb (Stone, IAEA, INDC(NDS)-0833, 2021).", "At Au the isomer shift comes out as +4.05 mm/s.", "By Löwdin's projections in the DFT code, Au's d orbitals hold 9.67 electrons, and dxy + dx²−y² − (dxz + dyz)/2 − dz² is 0.00, with z along the axis of Vzz. These counts move charge from anions to cations, so they compare only between sites with like neighbours, and to about 0.03 electron. A positive imbalance makes Vzz more positive, but uneven p orbitals, which aren't counted, often outweigh it.", "The isomer shift is against a source in Pt, from the density at the nucleus by a straight line that is fitted to the measured shifts of 12 sites. It misses those by nearly a fifth of their range, so the shift isn't given as a value."]}, "run_times": {"this_property": ["r²SCAN single point with electric field gradients (9 atoms, 1,620 k-points): 2.0 min on 4 vCPUs (Intel Xeon).", "r²SCAN single point with electric field gradients on a coarser k-mesh as a check (9 atoms, 784 k-points): 24 s on 4 vCPUs (Intel Xeon).", "r²SCAN single point (9 atoms, 384 k-points): 24 s on 4 vCPUs (AMD EPYC).", "Together these used 11 vCPU-minutes."]}}